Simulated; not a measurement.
{"formula": "VRuSb", "space_group": "F-43m", "property": "shifts of the vibrations at Γ with pressure", "method": {"name": "harmonic modes at Γ, from force constants by perturbation theory in r²SCAN, in cells with 2% less and more volume, with the shape and atoms relaxed", "program": "The DFT code, with our own scripts for the modes and their slopes", "known_error": "In our tests on 14 insulators without moments, half of 62 measured slopes, all under 10 cm⁻¹ per GPa, were met within 0.4, and nine in ten within 1.1."}, "notes": ["A Grüneisen parameter is −d ln ν/d ln V, and a slope is that times the frequency over the bulk modulus, both at zero pressure and 0 K.", "Polar modes are taken at their transverse frequencies.", "In our tests, two codes' Grüneisen parameters differed by up to 0.15 for lines above 170 cm⁻¹, and mostly by up to 0.4 for those from 90 to 150, and none under 90 was compared.", "The values leave out spin–orbit coupling."], "caution": "The crystal's structure or ground state is in some doubt; see the notes after the results.", "structure": {"cell": {"a": 6.007}, "sites": [["V", "4a", 0, 0, 0], ["Ru", "4c", 0.25, 0.25, 0.25], ["Sb", "4b", 0.5, 0.5, 0.5]], "relaxed_in": "r²SCAN", "starting_structure": "a calculated one from the Materials Project"}, "values": {"highest_mode_slope_cm-1_per_GPa": 2.6, "highest_mode_gruneisen_parameter": 1.92, "least_gruneisen_parameter_of_modes_from_50_cm-1": 1.92, "modes": [{"frequency_cm-1": 195, "symmetry": "T2", "allowed_in": "Raman and infrared", "gruneisen_parameter": 2.34, "slope_cm-1_per_GPa": 2.6, "kinetic_energy_and_motion": "V 77%, Sb 22%"}, {"frequency_cm-1": 239, "symmetry": "T2", "allowed_in": "Raman and infrared", "gruneisen_parameter": 1.92, "slope_cm-1_per_GPa": 2.6, "kinetic_energy_and_motion": "Ru 62%, Sb 34%; stretches Ru–Sb"}], "bulk_modulus_GPa": 176}, "ground_state": {"method": "r²SCAN", "program": "dft", "energy_above_hull_meV_per_atom": 14, "magnetic_order": "none"}, "notes_on_the_results": {"notes": ["A separate calculation of its harmonic spectrum, by frozen waves, found no imaginary mode at its own wavevectors.", "The remaining notes are on the crystal's structure and ground state.", "In r²SCAN, a gap as narrow as this crystal's is often half the real one, or less."]}, "run_times": {"this_property": ["r²SCAN relaxation in a fixed cell, 3 runs (3 atoms, 9×9×9 k-mesh, 1 step): 5 s each on 4 vCPUs (AMD EPYC), summing to 15 s.", "r²SCAN DFPT Γ-point phonons with their ground state, 3 runs (3 atoms, 432 k-points): 10 to 12 s each on 4 vCPUs (AMD EPYC), summing to 34 s.", "Together these used 3.3 vCPU-minutes."]}}